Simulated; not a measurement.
{"formula": "CsUTaS6", "space_group": "P312", "property": "Bader charges", "method": {"name": "r²SCAN+rVV10, with Bader's analysis of the density", "program": "our DFT code", "known_error": "In our tests on over 100 crystals, our DFT code's and VASP's mean charges of an element differed by 0.01 e in the median, and by about 0.3 e at most, in perchlorates, where our DFT code's match a calculation with all the electrons."}, "notes": ["A Bader charge is not an oxidation state: in a salt it's usually smaller, and in an alloy it also counts how the atoms share the space.", "Our own script averages the atoms' charges, and gives any maximum of the density on a bond between two like atoms of a non-metal or metalloid to those atoms.", "The values leave out spin–orbit coupling.", "The remaining notes are on the crystal's structure and ground state.", "The gap in r²SCAN+rVV10 is typically 20 to 30% too narrow, by our tests.", "With spin–orbit coupling a gap in r²SCAN+rVV10 is usually too narrow, so it needn't be nearer the real one than the gap without."], "values": {"mean_charges_e": {"Cs": 0.87, "U": 2.18, "Ta": 2.23, "S": -0.88}, "mean_basin_volumes_Å3": {"Cs": 39.3, "U": 17.3, "Ta": 11.9, "S": 32.0}}, "structure": {"cell": {"a": 6.453, "c": 7.877}, "sites": [["Cs", "1a", 0, 0, 0], ["U", "1d", "1/3", "2/3", 0.5], ["Ta", "1f", "2/3", "1/3", 0.5], ["S", "6l", 0.383, 0.0119, 0.3166]], "relaxed_in": "r²SCAN+rVV10", "starting_structure": "a calculated one from the Alexandria database"}, "ground_state": {"method": "r²SCAN+rVV10", "program": "our DFT code", "energy_above_hull_meV_per_atom": 107, "magnetic_order": "none"}, "notes_on_the_results": {"notes": ["The basins leave out 8% of the cell, where the density is under 0.001 electrons per bohr³."]}, "run_times": {"this_property": ["Our DFT code, r²SCAN+rVV10 single point with Bader charges (9 atoms, 180 k-points): 53 s on 4 vCPUs (Intel Xeon)."]}}